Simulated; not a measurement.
{"material": "Al(111) on SrO(001) (rock salt structure)", "family": "metal films on ceramics with which they would react", "design": {"metal": "Al(111)", "substrate": "SrO(001)"}, "interface": "Al(111) on SrO(001) (rock salt structure)", "metal_structure": "fcc", "model": "A clean film on a clean face, at 0 K. It is strained to a common cell with at least six of its atoms to a layer, and never to a smaller one or a multiple of that, even where the two lattices match, so it usually meets the face at many different sites. The work of adhesion is the work to part them, or twice the metal's surface energy if that is less. The contact angle follows from it by the Young–Dupré equation.", "method": "r²SCAN+rVV10 with PAW at 450 eV, in the DFT code. The learned potential PET-MAD searched for the face's reconstruction and the film's placing, and DFT relaxed the lowest that it found, with the ceramic's lower half held and the film's outer layers rigid. There is no dipole correction. Each material's crystal and surface energy, and an insulator's band edges, were calculated once beforehand, and aren't among this design's timed runs.", "check_against_measurements": {"summary": "This method failed its check. On 45 pairs that would react, changes in the work of adhesion were 1.3 J/m² from those of liquid drops, mostly read at second hand, where 0.45 was allowed and predicting none gives 0.94. Under half of the large changes had the right sign. The drops' works were divided by 0.78, for temperature. A real drop lies on the products of its reaction, while this film lies on the unreacted crystal. The angle was not scored, and the height and any barrier are unchecked.", "properties": {}}, "caution": "Some of these results are doubtful; see the notes after them.", "work_of_adhesion_J_per_m2": 0.93, "work_to_part_J_per_m2": 0.93, "work_to_part_before_sides_relax_J_per_m2": 1.78, "work_to_part_by_PET_MAD_J_per_m2": 0.83, "given_back_as_sides_relax_J_per_m2": {"film": 0.5, "ceramic": 0.35}, "contact_angle_degrees": 96, "metal_surface_energy_J_per_m2": 1.03, "ceramic_surface_energy_mean_of_both_faces_J_per_m2": 0.76, "first_layer_above_highest_ceramic_atom_angstrom": 2.6, "first_layer_to_nearest_ceramic_atom": {"Al–O": {"least_angstrom": 1.82, "mean_angstrom": 3.3, "film_atoms": 15, "film_atoms_near_the_least": 4, "near_means_within_angstrom": 0.35}, "Al–Sr": {"least_angstrom": 3.24, "mean_angstrom": 3.39, "film_atoms": 15, "film_atoms_near_the_least": 12, "near_means_within_angstrom": 0.35}}, "in_the_top_angstrom_of_a_cell_of_the_bare_face": "1 Sr and 1 O", "area_angstrom2": 105.7, "film_principal_strains": [0.0308, -0.0081], "angle_as_laid_between_film_shortest_in_plane_bond_and_face_shortest_repeat_degrees": 0.0, "k_mesh": [3, 3, 1], "electron_barrier_with_HSE06_edges_eV": 1.28, "ceramic_HSE06_gap_on_its_mesh_eV": 4.79, "barrier_range_over_the_middle_atoms_eV": 1.04, "barrier_definition": "The bulk's HSE06 conduction edge, lined up on the electrostatic potential at the slab's middle atoms, less the slab's r²SCAN+rVV10 Fermi level. The range is the span of those atoms' line-ups. That span is between single sites of a thin, relaxed slab, and isn't the mean's error. In 173 test designs the innermost atoms alone moved the mean by at most about 0.25 eV.", "bulk_HSE06_and_r2SCAN_edges_seconds_on_16_CPUs": 6, "structure_relaxed_by_PET_MAD": {"cell_angstrom": [[7.269, 7.269, 0.0], [-7.269, 7.269, 0.0], [0.0, 0.0, 28.865]], "elements": ["O", "O", "O", "O", "O", "O", "O", "O", "Sr", "Sr", "Sr", "Sr", "Sr", "Sr", "Sr", "Sr", "O", "O", "O", "O", "O", "O", "O", "O", "Sr", "Sr", "Sr", "Sr", "Sr", "Sr", "Sr", "Sr", "O", "O", "O", "O", "O", "O", "O", "O", "Sr", "Sr", "Sr", "Sr", "Sr", "Sr", "Sr", "Sr", "O", "O", "O", "O", "O", "O", "O", "O", "Sr", "Sr", "Sr", "Sr", "Sr", "Sr", "Sr", "Sr", "Al", "Al", "Al", "Al", "Al", "Al", "Al", "Al", "Al", "Al", "Al", "Al", "Al", "Al", "Al", "Al", "Al", "Al", "Al", "Al", "Al", "Al", "Al", "Al", "Al", "Al", "Al", "Al", "Al", "Al", "Al", "Al", "Al", "Al", "Al", "Al", "Al", "Al", "Al", "Al", "Al", "Al", "Al", "Al", "Al", "Al", "Al", "Al", "Al", "Al", "Al", "Al", "Al", "Al", "Al", "Al", "Al", "Al", "Al", "Al"], "positions_angstrom": [[-1.817, 5.451, 5.555], [-1.817, 9.086, 5.555], [-5.452, 9.086, 5.555], [1.817, 5.451, 5.555], [1.817, 9.086, 5.555], [1.817, 12.721, 5.555], [-1.817, 12.721, 5.555], [5.452, 9.086, 5.555], [3.635, 10.904, 5.5], [-3.635, 7.269, 5.5], [-0.0, 14.538, 5.5], [-0.0, 3.634, 5.5], [-0.0, 7.269, 5.5], [-0.0, 10.904, 5.5], [-3.635, 10.904, 5.5], [3.635, 7.269, 5.5], [-3.635, 3.635, 8.036], [-3.635, 7.27, 8.036], [0.0, 0.0, 8.036], [0.0, 3.635, 8.036], [0.0, 7.27, 8.036], [0.0, 10.904, 8.036], [3.635, 3.635, 8.036], [3.635, 7.27, 8.036], [-1.817, 5.452, 8.036], [-1.817, 9.087, 8.036], [1.817, 1.817, 8.036], [1.817, 5.452, 8.036], [1.817, 9.087, 8.036], [-5.452, 5.452, 8.036], [5.452, 5.452, 8.036], [-1.817, 1.817, 8.036], [-1.812, 5.444, 10.696], [-1.763, 9.045, 10.67], [1.772, 1.776, 10.668], [1.822, 5.498, 10.689], [1.871, 9.072, 10.756], [-5.45, 5.444, 10.697], [5.456, 5.498, 10.689], [-1.862, 1.803, 10.752], [-3.63, 3.654, 10.581], [-3.631, 7.283, 10.611], [0.001, -0.0, 10.598], [0.008, 3.624, 10.606], [0.008, 7.27, 10.599], [-0.001, 10.893, 10.608], [3.638, 3.598, 10.576], [3.639, 7.259, 10.665], [-3.623, 3.736, 13.647], [-3.628, 7.264, 13.018], [-7.352, 7.242, 13.592], [-0.01, 3.629, 13.006], [0.106, 7.243, 13.592], [0.024, 10.897, 13.009], [-3.628, 10.848, 12.981], [3.652, 7.219, 13.536], [-1.805, 5.527, 13.274], [-1.898, 9.104, 13.32], [-5.358, 9.104, 13.315], [1.816, 5.253, 13.232], [1.734, 9.213, 13.316], [-5.448, 5.524, 13.275], [-1.804, 12.524, 13.231], [-1.717, 1.942, 13.316], [0.228, 7.184, 15.432], [-0.872, 4.649, 16.474], [5.24, 9.13, 16.558], [3.652, 7.122, 15.35], [-0.752, 9.615, 16.543], [-2.262, 7.14, 16.518], [-3.619, 3.828, 15.499], [2.07, 9.124, 16.56], [-2.08, 12.239, 16.536], [-3.612, 9.762, 16.557], [-4.965, 7.128, 16.51], [0.91, 11.921, 16.475], [2.114, 4.976, 16.537], [-6.471, 9.613, 16.54], [-0.197, 14.453, 15.434], [2.211, 7.829, 18.838], [0.704, 5.488, 18.778], [-0.716, 3.033, 18.766], [5.106, 7.828, 18.837], [0.765, 10.303, 18.768], [-0.694, 7.887, 18.754], [-2.19, 5.457, 18.753], [3.658, 10.311, 18.683], [-0.659, 12.758, 18.772], [-2.144, 10.352, 18.818], [-3.613, 7.927, 18.8], [2.238, 12.724, 18.749], [-3.613, 12.749, 18.767], [-5.078, 10.35, 18.817], [-6.528, 7.886, 18.75], [3.658, 8.684, 21.061], [2.204, 6.261, 21.061], [0.751, 3.838, 21.061], [-0.703, 1.415, 21.061], [2.204, 11.107, 21.061], [0.751, 8.684, 21.061], [-0.703, 6.261, 21.061], [-2.157, 3.838, 21.061], [0.751, 13.53, 21.061], [-0.703, 11.107, 21.061], [-2.157, 8.684, 21.061], [-3.611, 6.261, 21.061], [-2.157, 13.53, 21.061], [-3.611, 11.107, 21.061], [-5.065, 8.684, 21.061], [0.751, 7.068, 23.364], [-0.703, 4.645, 23.364], [5.112, 9.492, 23.364], [3.658, 7.068, 23.364], [-0.703, 9.492, 23.364], [-2.157, 7.068, 23.364], [-3.611, 4.645, 23.364], [2.204, 9.492, 23.364], [-2.157, 11.915, 23.364], [-3.611, 9.492, 23.364], [-5.065, 7.068, 23.364], [0.751, 11.915, 23.364], [2.204, 4.645, 23.364], [-6.519, 9.492, 23.364], [-0.703, 14.338, 23.364]]}, "structure_relaxed_by_DFT": {"cell_angstrom": [[7.269, 7.269, 0.0], [-7.269, 7.269, 0.0], [0.0, 0.0, 28.865]], "elements": ["O", "O", "O", "O", "O", "O", "O", "O", "Sr", "Sr", "Sr", "Sr", "Sr", "Sr", "Sr", "Sr", "O", "O", "O", "O", "O", "O", "O", "O", "Sr", "Sr", "Sr", "Sr", "Sr", "Sr", "Sr", "Sr", "O", "O", "O", "O", "O", "O", "O", "O", "Sr", "Sr", "Sr", "Sr", "Sr", "Sr", "Sr", "Sr", "O", "O", "O", "O", "O", "O", "O", "O", "Sr", "Sr", "Sr", "Sr", "Sr", "Sr", "Sr", "Sr", "Al", "Al", "Al", "Al", "Al", "Al", "Al", "Al", "Al", "Al", "Al", "Al", "Al", "Al", "Al", "Al", "Al", "Al", "Al", "Al", "Al", "Al", "Al", "Al", "Al", "Al", "Al", "Al", "Al", "Al", "Al", "Al", "Al", "Al", "Al", "Al", "Al", "Al", "Al", "Al", "Al", "Al", "Al", "Al", "Al", "Al", "Al", "Al", "Al", "Al", "Al", "Al", "Al", "Al", "Al", "Al", "Al", "Al", "Al", "Al"], "positions_angstrom": [[-1.817, 5.451, 5.555], [-1.817, 9.086, 5.555], [-5.452, 9.086, 5.555], [1.817, 5.451, 5.555], [1.817, 9.086, 5.555], [1.817, 12.721, 5.555], [-1.817, 12.721, 5.555], [5.452, 9.086, 5.555], [3.635, 10.904, 5.5], [-3.635, 7.269, 5.5], [-0.0, 14.538, 5.5], [-0.0, 3.634, 5.5], [-0.0, 7.269, 5.5], [-0.0, 10.904, 5.5], [-3.635, 10.904, 5.5], [3.635, 7.269, 5.5], [-3.635, 3.635, 8.036], [-3.635, 7.27, 8.036], [0.0, 0.0, 8.036], [0.0, 3.635, 8.036], [0.0, 7.27, 8.036], [0.0, 10.904, 8.036], [3.635, 3.635, 8.036], [3.635, 7.27, 8.036], [-1.817, 5.452, 8.036], [-1.817, 9.087, 8.036], [1.817, 1.817, 8.036], [1.817, 5.452, 8.036], [1.817, 9.087, 8.036], [-5.452, 5.452, 8.036], [5.452, 5.452, 8.036], [-1.817, 1.817, 8.036], [-1.811, 5.45, 10.666], [-1.771, 9.05, 10.629], [1.776, 1.781, 10.629], [1.821, 5.494, 10.657], [1.865, 9.08, 10.718], [-5.453, 5.45, 10.665], [5.453, 5.494, 10.657], [-1.86, 1.81, 10.718], [-3.632, 3.662, 10.607], [-3.632, 7.286, 10.594], [-0.002, 0.003, 10.623], [0.01, 3.628, 10.586], [0.007, 7.273, 10.624], [-0.005, 10.897, 10.586], [3.637, 3.596, 10.563], [3.637, 7.259, 10.683], [-3.629, 3.742, 13.567], [-3.631, 7.273, 12.97], [-7.371, 7.246, 13.52], [-0.008, 3.631, 12.958], [0.113, 7.248, 13.517], [0.016, 10.901, 12.958], [-3.631, 10.849, 12.941], [3.64, 7.235, 13.458], [-1.802, 5.53, 13.252], [-1.904, 9.108, 13.302], [-5.358, 9.108, 13.302], [1.821, 5.244, 13.204], [1.733, 9.22, 13.274], [-5.458, 5.529, 13.251], [-1.813, 12.514, 13.203], [-1.724, 1.948, 13.273], [0.258, 7.181, 15.362], [-0.804, 4.647, 16.411], [5.242, 9.183, 16.496], [3.64, 7.142, 15.28], [-0.773, 9.578, 16.491], [-2.262, 7.1, 16.451], [-3.626, 3.848, 15.432], [2.051, 9.179, 16.497], [-2.104, 12.208, 16.471], [-3.619, 9.722, 16.48], [-4.983, 7.104, 16.45], [0.839, 11.915, 16.413], [2.143, 4.934, 16.47], [-6.468, 9.576, 16.493], [-0.242, 14.449, 15.365], [2.213, 7.83, 18.779], [0.711, 5.483, 18.727], [-0.711, 3.03, 18.721], [5.096, 7.83, 18.778], [0.748, 10.298, 18.721], [-0.689, 7.877, 18.703], [-2.185, 5.449, 18.709], [3.653, 10.315, 18.627], [-0.672, 12.753, 18.728], [-2.164, 10.346, 18.757], [-3.616, 7.913, 18.737], [2.224, 12.719, 18.708], [-3.615, 12.752, 18.733], [-5.067, 10.346, 18.757], [-6.542, 7.878, 18.706], [3.655, 8.696, 20.989], [2.201, 6.273, 20.989], [0.747, 3.849, 20.989], [-0.707, 1.426, 20.989], [2.201, 11.119, 20.989], [0.747, 8.696, 20.989], [-0.707, 6.273, 20.989], [-2.16, 3.849, 20.989], [0.747, 13.542, 20.989], [-0.707, 11.119, 20.989], [-2.16, 8.696, 20.989], [-3.614, 6.273, 20.989], [-2.16, 13.542, 20.989], [-3.614, 11.119, 20.989], [-5.068, 8.696, 20.989], [0.747, 7.08, 23.293], [-0.707, 4.657, 23.293], [5.109, 9.503, 23.293], [3.655, 7.08, 23.293], [-0.707, 9.503, 23.293], [-2.16, 7.08, 23.293], [-3.614, 4.657, 23.293], [2.201, 9.503, 23.293], [-2.16, 11.926, 23.293], [-3.614, 9.503, 23.293], [-5.068, 7.08, 23.293], [0.747, 11.926, 23.293], [2.201, 4.657, 23.293], [-6.522, 9.503, 23.293], [-0.707, 14.35, 23.293]]}, "notes_on_the_results": {"warnings": ["The first layer has been pulled out of shape. For 1 of its 15 Al, the nearest atom of the film's other layers is 3.83 Å away, against 2.81 Å as it was laid. Parting the film just behind that layer wasn't calculated.", "The ceramic's top, from which the height is taken, is at its highest O, and 0.41 Å above the bare face's. Of the atoms in its outer 1 Å, 4 of 8 O have risen by 0.36 to 0.47 Å, 4 of 8 Sr have risen by 0.11 to 0.14 Å and 4 of 8 O have sunk by 0.13 to 0.16 Å. The rest have kept their heights within 0.1 Å.", "By PET-MAD's energies of known phases, these two would react, by 0.15 eV an atom. This is their contact before any new phase has grown."]}, "run_times": ["search of a film's placings with PET-MAD (124 atoms): 83 s on 16 vCPUs (AMD EPYC).", "r²SCAN+rVV10 relaxation of a slab, 5 runs (60 to 124 atoms): 76 to 977 s each on 16 vCPUs (Intel Xeon).", "r²SCAN+rVV10 levels of a slab (124 atoms): 116 s on 16 vCPUs (Intel Xeon)."]}